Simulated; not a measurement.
{"material": "amorphous Si₆₆H₃₄ at 2.218 g/cm³", "nominal_atomic_percent": {"H": 34.0, "Si": 66.0}, "how_its_cells_were_made": "Learned potentials (NEPs) cooled 6 melts of about 130 atoms (starting temperature 1800 to 2100 K) at 4 to 300 K/ps, at the stated density. Of several coolings of each, the amorphous one of lowest energy was annealed by the learned potential PET-MAD. The amorphous ones were 5 from NEP89 and 1 from the NEP fitted to PBEsol. VASP, in r²SCAN+rVV10 without spin, then relaxed each glass's atoms at 0 K. Springs hindered gas molecules from forming while it was hot. The density is an input. So fast a quench leaves far more dangling bonds than a real film has, and the composition may really crystallise or unmix.", "cell": "Number 6 of 6. One cell's values scatter about the glass's.", "atoms_in_the_cell": {"H": 44, "Si": 86}, "structure": {"method": "A learned potential's quench, last relaxed in r²SCAN+rVV10 by our DFT code.", "cubic_cell_side_angstrom": 12.257, "positions_angstrom": {"H": [[3.05, 1.15, 10.03], [9.77, 2.13, 12.2], [0.81, 8.48, 10.75], [2.01, 11.84, 2.49], [0.47, 6.17, 9.72], [1.54, 8.09, 8.64], [0.21, 0.0, 11.4], [12.16, 6.88, 7.49], [7.47, 2.1, 0.71], [8.09, 3.0, 2.69], [10.64, 6.64, 2.33], [1.95, 6.14, 7.8], [11.9, 4.67, 2.48], [7.33, 4.2, 0.43], [4.69, 0.67, 9.3], [8.03, 0.72, 7.06], [11.09, 2.65, 1.73], [0.96, 2.13, 6.11], [2.76, 8.58, 6.98], [1.66, 5.5, 11.54], [0.2, 4.01, 10.25], [5.78, 2.87, 8.41], [10.27, 11.5, 4.41], [8.95, 0.82, 1.77], [5.84, 5.51, 11.57], [9.13, 11.06, 2.33], [0.96, 3.95, 4.79], [7.09, 7.38, 6.38], [11.64, 5.63, 11.27], [0.38, 2.18, 8.34], [11.69, 5.88, 4.27], [2.66, 1.19, 6.86], [11.8, 0.83, 6.88], [11.13, 1.47, 4.5], [7.07, 0.38, 2.47], [9.34, 5.75, 7.19], [12.06, 7.24, 0.49], [9.67, 2.47, 4.16], [10.32, 3.32, 6.96], [9.93, 3.96, 10.91], [11.19, 4.87, 8.52], [10.88, 9.87, 3.41], [9.6, 5.94, 9.49], [4.0, 5.87, 11.64]], "Si": [[0.19, 0.82, 10.13], [7.41, 0.17, 8.3], [3.19, 2.64, 10.07], [0.29, 10.68, 0.81], [7.6, 10.03, 11.11], [5.35, 6.98, 3.93], [10.87, 6.01, 5.5], [4.31, 5.83, 5.6], [4.45, 2.23, 6.48], [1.73, 9.79, 3.87], [6.76, 1.21, 3.68], [5.11, 9.25, 8.35], [9.06, 8.79, 0.3], [2.3, 8.49, 10.96], [3.04, 8.18, 2.04], [10.77, 4.1, 1.73], [10.42, 8.31, 5.88], [3.14, 3.51, 7.95], [8.62, 1.77, 4.93], [8.11, 1.84, 9.82], [5.78, 8.53, 10.69], [4.74, 2.74, 11.85], [5.11, 8.27, 0.75], [8.68, 8.89, 4.44], [9.28, 8.67, 8.01], [0.98, 11.6, 5.04], [2.78, 6.21, 10.87], [3.3, 10.21, 9.72], [1.0, 2.86, 10.73], [9.85, 0.8, 0.6], [8.47, 9.72, 2.32], [2.12, 4.03, 1.93], [6.73, 6.42, 10.81], [2.42, 9.83, 0.58], [0.96, 3.05, 7.28], [3.15, 5.75, 8.6], [1.74, 6.25, 2.7], [12.03, 0.61, 1.45], [2.37, 11.99, 6.84], [3.89, 11.3, 11.74], [9.49, 11.51, 11.07], [7.8, 3.53, 6.2], [10.17, 0.77, 9.46], [4.77, 10.8, 3.32], [11.99, 7.19, 1.99], [0.06, 1.06, 3.74], [4.42, 4.11, 1.47], [10.92, 9.8, 11.62], [6.66, 5.74, 8.65], [6.77, 1.55, 11.79], [3.35, 0.24, 2.68], [11.37, 4.39, 7.12], [1.97, 5.94, 5.12], [8.78, 4.31, 2.87], [8.79, 6.47, 8.36], [7.39, 7.09, 4.94], [8.71, 6.59, 12.03], [0.28, 7.34, 8.85], [11.02, 8.92, 9.5], [7.4, 10.07, 8.04], [3.34, 1.1, 0.5], [5.64, 3.9, 5.41], [4.43, 10.94, 6.71], [6.25, 10.1, 1.75], [1.56, 11.57, 8.94], [8.75, 5.23, 4.97], [7.64, 10.5, 5.73], [5.47, 6.2, 1.75], [4.89, 6.91, 7.64], [5.19, 0.51, 7.9], [0.12, 9.57, 5.95], [5.85, 11.77, 5.03], [3.51, 1.88, 4.35], [3.91, 8.84, 4.15], [10.76, 12.14, 7.4], [9.41, 11.95, 5.56], [2.12, 8.16, 5.7], [1.27, 2.26, 0.63], [6.18, 11.53, 12.17], [7.56, 5.39, 1.32], [7.15, 3.49, 8.43], [12.09, 10.37, 8.1], [12.06, 9.39, 2.65], [10.42, 5.02, 11.83], [1.52, 2.89, 3.88], [5.29, 2.96, 3.32]]}}, "density": {"method": "It's an input.", "g_per_cm3": 2.22}, "pressure": {"method": "The static pressure at that density, in r²SCAN+rVV10 by our DFT code.", "known_error": "It was within 1.5 GPa of VASP's in 19 films. It depends on the quench, and isn't a prediction of a deposited film's stress.", "gpa": 5.7}, "thermal_conductivity": {"method": "Calculated by the harmonic theory of Allen and Feldman, in r²SCAN+rVV10 without spin, by our plane-wave PAW DFT code. That relaxed the cell's atoms again at its volume, to 0.003 eV/Å, and found its force constants by perturbation theory, at 500 eV and the k-point (¼, ¼, ¼). They were interpolated to 4×4×4 wavevectors, with the long-ranged forces of the Born charges. A mode's diffusivity sums its couplings to the others by the heat flux, and we gave that sum's delta function a Gaussian's standard deviation of 1.1 meV, which is four spacings of the lower half of the modes. The modes have Bose–Einstein statistics, and the structure is frozen at every temperature. Anharmonicity, the long free paths of sound waves, any electrons' heat and a film's interfaces are left out.", "known_error": "It failed its check, and can read far too low. For 17 films of silicon nitride, silicon and carbon at room temperature, it gave a median 0.7 of the measured value, and 0.4 to 1.0 for eight in ten. It told them apart no better than one constant does. Hydrogenated silicon came out at a third of the measured value, and a bulk diamond-like carbon at under a tenth. Three carbon films read 0.8 to 1.5 at room temperature, and 0.4 to 0.9 at 100 K.", "cautions": ["Some of these results are doubtful; see the notes after them."], "at_300_k_w_per_m_k": 0.581, "along_x_y_and_z_at_300_k_w_per_m_k": [0.575, 0.602, 0.565], "by_temperature_w_per_m_k": {"100 K": 0.35, "150 K": 0.451, "200 K": 0.514, "250 K": 0.554, "300 K": 0.581, "400 K": 0.612, "500 K": 0.628, "600 K": 0.637}, "notes_on_the_results": {"cautions": ["In this cell, halving or doubling the Gaussian changes the value at 100 K by 11%."]}}, "dielectric_response": {"method": "Perturbation theory in r²SCAN+rVV10 by our DFT code, on a shifted 2×2×2 mesh, with the ions' part from the harmonic modes at Γ. One soft mode can dominate that part in a cell.", "known_error": "These weren't checked against measurements, and defect levels in a quenched cell's gap can inflate them. In 16 cells the electronic constant was a median 7% above that of a method in VASP, and the static one 11%.", "electronic_dielectric_constant": 13.8, "static_dielectric_constant": 16.0, "mean_born_charges_e": {"H": -0.67, "Si": 0.34}}, "run_times": ["r²SCAN+rVV10 relaxation, perturbation theory with a field and Allen–Feldman sums in our DFT code (130 atoms): 1,729 s on 16 vCPUs (AMD EPYC)."]}